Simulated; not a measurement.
{"formula": "Ba3Bi2(PO4)4", "space_group": "C2/c", "property": "dielectric response", "method": {"name": "r²SCAN perturbation theory, at 0 K", "program": "dft", "known_error": "In our tests of r²SCAN on salts of Pb or Bi, without spin–orbit coupling, the static permittivity was typically 17% from the measured one and up to 68% (12 crystals), and no electronic permittivity under 10 was compared with a measurement."}, "notes": ["The indices and the reflectance, at normal incidence, hold well below the gap and above the vibrations, and the polarisability is by Clausius and Mossotti's relation. A single permittivity is a mean over directions, and the single index and the reflectance follow from the mean electronic permittivity. The principal indices are listed lowest first, and the birefringence is their spread.", "Tensors have x along a and y in the plane of a and b, and a Born tensor is that of the atom at its site's listed position, with a row for each direction of the field. An element's sites are numbered in the structure's order.", "The listed frequencies are harmonic, at Γ and transverse, with each degenerate set given once. Stability away from Γ wasn't calculated.", "The remaining notes are on the crystal's structure and ground state.", "With spin–orbit coupling a gap in r²SCAN is usually too narrow, so it needn't be nearer the real one than the gap without."], "caution": "The crystal's structure or ground state is in some doubt; see the notes after the results.", "values": {"static_permittivity": 15.7, "electronic_permittivity": 3.24, "ionic_permittivity": 12.5, "refractive_index": 1.8, "principal_refractive_indices": [1.742, 1.814, 1.843], "birefringence": 0.1, "reflectance_below_the_gap": 0.082, "electronic_polarisability_Å3_per_formula_unit": 37.8, "static_permittivity_tensor": [[10.7, 0, -4.8], [0, 11.6, 0], [-4.8, 0, 24.9]], "electronic_permittivity_tensor": [[3.09, 0, -0.13], [0, 3.29, 0], [-0.13, 0, 3.34]], "born_charges_e": [{"site": "Ba1", "mean": 2.83, "tensor": [[2.67, 0, -0.01], [0, 3.14, 0], [-0.04, 0, 2.67]]}, {"site": "Ba2", "mean": 2.83, "tensor": [[2.98, -0.02, 0.09], [-0.05, 2.94, -0.08], [0.08, 0.02, 2.57]]}, {"site": "Bi", "mean": 4.11, "tensor": [[3.33, 0.15, -0.68], [0.19, 4.07, -0.19], [-0.66, -0.38, 4.92]]}, {"site": "P1", "mean": 3.42, "tensor": [[3.21, -0.24, -0.07], [-0.27, 3.74, -0.88], [-0.02, 0.11, 3.3]]}, {"site": "P2", "mean": 3.29, "tensor": [[2.68, -0.53, -0.51], [-0.31, 3.66, -0.17], [-0.78, -0.45, 3.53]]}, {"site": "O1", "mean": -1.82, "tensor": [[-1.89, -0.01, 0.01], [0.22, -1.6, -0.17], [0.24, -0.2, -1.95]]}, {"site": "O2", "mean": -1.8, "tensor": [[-1.78, -0.49, 0.28], [-0.67, -1.96, 0.37], [0.31, 0.19, -1.67]]}, {"site": "O3", "mean": -2.13, "tensor": [[-1.52, 0.73, 0.32], [0.9, -2.8, -0.39], [0.42, -0.7, -2.07]]}, {"site": "O4", "mean": -2.05, "tensor": [[-1.35, -0.05, 0.37], [0.1, -2.29, 0.5], [0.27, 0.35, -2.51]]}, {"site": "O5", "mean": -1.85, "tensor": [[-1.6, -0.01, 0.08], [0.01, -1.84, 0.86], [0.16, 1.18, -2.12]]}, {"site": "O6", "mean": -1.91, "tensor": [[-1.94, 0.35, 0.42], [0.32, -1.51, -0.33], [0.34, -0.38, -2.27]]}, {"site": "O7", "mean": -1.76, "tensor": [[-1.36, 0.7, 0.15], [0.62, -2.45, -0.08], [0.17, -0.04, -1.47]]}, {"site": "O8", "mean": -1.73, "tensor": [[-2.07, -0.01, -0.45], [0.19, -1.52, 0.18], [-0.51, -0.03, -1.59]]}], "infrared_active_frequencies_cm-1": [46, 57, 64, 65, 70, 77, 86, 92, 95, 97, 102, 103, 111, 117, 118, 129, 133, 136, 148, 150, 150, 157, 158, 170, 175, 185, 206, 208, 210, 224, 227, 257, 259, 267, 281, 282, 382, 386, 402, 408, 423, 434, 475, 506, 528, 533, 536, 539, 552, 559, 559, 572, 587, 598, 600, 609, 879, 892, 903, 907, 913, 916, 931, 977, 994, 1007, 1036, 1046, 1097, 1100, 1142, 1162], "permittivity_that_each_adds": [3.03, 0.05, 0.3, 0.14, 0.08, 0.1, 0.0, 0.02, 1.18, 0.01, 0.8, 0.07, 1.05, 0.24, 0.3, 1.35, 0.06, 0.1, 0.07, 0.0, 0.12, 0.19, 0.8, 0.06, 0.0, 0.51, 0.11, 0.0, 0.55, 0.0, 0.05, 0.09, 0.03, 0.05, 0.03, 0.03, 0.0, 0.0, 0.0, 0.0, 0.01, 0.0, 0.04, 0.01, 0.07, 0.0, 0.04, 0.05, 0.01, 0.0, 0.01, 0.01, 0.02, 0.01, 0.05, 0.05, 0.13, 0.01, 0.03, 0.02, 0.04, 0.01, 0.03, 0.02, 0.04, 0.02, 0.02, 0.02, 0.05, 0.01, 0.05, 0.01], "other_optical_frequencies_cm-1": [38, 44, 60, 65, 66, 69, 77, 77, 82, 85, 88, 99, 101, 108, 108, 111, 122, 126, 128, 132, 141, 145, 153, 155, 158, 162, 166, 174, 190, 191, 207, 210, 223, 225, 261, 267, 273, 278, 287, 383, 385, 396, 401, 428, 439, 471, 494, 528, 533, 536, 545, 554, 554, 557, 568, 584, 593, 613, 629, 880, 897, 905, 906, 913, 918, 933, 966, 1004, 1007, 1037, 1055, 1116, 1138, 1143, 1166], "highest_polar_longitudinal_frequency_cm-1": 1183}, "structure": {"cell": {"a": 20.474, "b": 8.804, "c": 8.739, "beta": 109.99}, "sites": [["Ba", "4e", 0, 0.0548, 0.25], ["Ba", "8f", 0.2166, 0.0622, 0.7744], ["Bi", "8f", 0.0812, 0.4418, 0.6843], ["P", "8f", 0.1112, 0.2127, 0.9876], ["P", "8f", 0.1447, 0.3061, 0.4508], ["O", "8f", 0.0651, 0.319, 0.4031], ["O", "8f", 0.0737, 0.0889, 0.0467], ["O", "8f", 0.0795, 0.3736, -0.0034], ["O", "8f", 0.0949, 0.1934, 0.7987], ["O", "8f", 0.1695, 0.4263, 0.3517], ["O", "8f", 0.1733, 0.358, 0.6347], ["O", "8f", 0.1708, 0.1485, 0.4386], ["O", "8f", 0.1896, 0.2079, 0.0731]], "relaxed_in": "r²SCAN", "starting_structure": "a measured one from the Crystallography Open Database"}, "ground_state": {"method": "r²SCAN", "program": "dft", "energy_above_hull_meV_per_atom": 0, "magnetic_order": "none"}, "notes_on_the_results": {"notes": ["Of the 12.5 that the ions add to the mean permittivity, 3.03 comes from the vibration at 46 cm⁻¹ (kinetic energy 58% Bi, 21% O and 20% Ba), 1.35 from that at 129 cm⁻¹ (48% Ba and 38% O) and 1.18 from that at 95 cm⁻¹ (68% Ba and 19% O). The polar vibrations' mean frequency, weighted by what each adds and taken over inverse squares, is 77 cm⁻¹.", "The lowest optical vibration's kinetic energy is 77% Bi and 11% O, and the highest one's 56% O and 44% P.", "The structure's symmetry forbids piezoelectricity.", "The remaining notes are on the crystal's structure and ground state.", "The ground state's band edges weren't searched for again with spin–orbit coupling, so its gap with that may be too wide.", "Without spin–orbit coupling, a wide gap in r²SCAN of an oxide of Bi is typically within about 10% of the measured edge of absorption."]}, "run_times": {"this_property": ["r²SCAN DFPT Γ-point phonons, permittivity and Born charges with their ground state (50 atoms, 16 k-points, further k-points of its own for the field's response): 2.1 min on 16 vCPUs (AMD EPYC)."]}}